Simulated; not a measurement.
{"material": "amorphous SiO₂/largely crystalline HfO₂ with an oxide layer of 75% B and 25% P", "family": "dipole layers between amorphous silica and largely crystalline hafnia", "design": {"dopant": "P", "codopant": "B", "share": 75}, "added_cations_1e14_per_cm2": {"B": 5.44, "P": 1.81}, "method": "Learned potentials made this structure. NEP89 quenched the two films, and PET-MAD relaxed them, and then, with every mass set to 25 u, melted the middle of the stack at 5000 K, held it at 3200 K for 4.5 ps, cooled it to 1400 K in 9 ps and then to 100 K, and relaxed it. r²SCAN at 500 eV (PAW, Γ point, dipole correction) then relaxed it for up to 12 steps, towards 0.12 eV/Å. Atoms tagged 0 stayed where the potentials put them, and those tagged 2 moved as one body. The undoped stacks' and crystalline oxides' values were calculated beforehand in the DFT code, with the same PAW files. A threshold shift is the vacuum step of a blank, which is the same stack with a layer of HfO₂, less this stack's. In trials with P alone, no chain of bonds joined the silica to the hafnia in 3 of 16 cells. The shift of such a cell is that of two separate faces with the oxide between them, and not of a bonded gate stack.", "check_against_measurements": "This method missed its check: for six elements, differences between mean shifts were 0.32 V off, where 0.25 was allowed and predicting no change gives 0.44. That supports a large change's direction, and not its size. The other quantities are unchecked. No measured shift was compared for B. No measured shift was compared for P.", "limits": "There is no silicon channel, gate metal or fixed charge, and the layer was put at the interface by hand. The potentials have no explicit long-range electrostatics. PET-MAD's energies favour large dipoles more than r²SCAN's do, so it probably exaggerates differences between layers. The slab's free faces can set its gap. The melt's height is fixed by an assumed volume for each oxide, which the added thickness mostly repeats.", "note": "This is one small glass. Its step scatters from glass to glass by 0.6 to 1.2 V, depending on the layer, so only the mean of many is a prediction. A state's shares are as the DFT code divides it among the atoms, and another division would give other shares.", "zero_of_the_shifts": "The blank only adds HfO₂ to HfO₂, which should shift nothing, yet its vacuum step lies 0.26 ± 0.05 V from that of the stack with no layer, for an unknown cause. So the zero of these shifts is unsure by about that much, and those from the blank were mostly more negative than the measured ones.", "threshold_shift_of_all_cells_V": {"mean": -0.31, "standard_error": 0.099, "cells": 124, "mean_from_the_stack_with_no_layer": -0.061}, "r2SCAN": {"vacuum_step_hafnia_less_silica_eV": -0.634, "slab_gap_eV": 4.199, "highest_filled_state_shares": {"Si": 0.0, "O": 0.95, "Hf": 0.05, "B": 0.01, "P": 0.0}, "lowest_empty_state_shares": {"Si": 0.0, "O": 0.41, "Hf": 0.59, "B": 0.0, "P": 0.0}, "threshold_shift_V": -0.739, "largest_force_left_eV_per_angstrom": 0.059, "dopants": {"B": {"effective_coordination_number": 2.91, "oxygen_bond_angstrom": 1.365, "share_of_its_oxygens_on_Si": 0.29, "share_of_its_oxygens_on_Hf": 0.53}, "P": {"effective_coordination_number": 3.94, "oxygen_bond_angstrom": 1.54, "share_of_its_oxygens_on_Si": 0.0, "share_of_its_oxygens_on_Hf": 0.75}}, "Si_O_Si_bridges": 45, "oxygens_on_one_Si": 6, "O_O_bonds": 0}, "structure_from_the_learned_potentials": {"cell_angstrom": [10.5, 10.5, 29.0], "elements": "Si Si Si O Si O Si O O O O Si Si Si Si O O Si O Si Si O O Si O Si O O Si O O Si O Si O Si Si O Si Si Si O O O O O O O O Si O O O O Si O O O O O O O O O O O O O O O O O O Hf Hf O O O O O O O O O Hf O O O O O O O O Hf O O O Hf O Hf O O Hf O Hf Hf Hf O O O Hf O O Hf Hf O O Hf O O Hf Hf O O O Hf Hf O O Hf Hf O Hf O O O O Hf Hf O O Hf O O B O O P P O B O B O B B O B O O O O O O O O", "tags": "1011110001110111010111011010011010000100011100000101010010010000010101112111121121112221222121112212112211222222221122221121211112112121121212211111111111111111111111", "positions_angstrom": [[2.73, 6.415, 11.642], [4.583, 10.281, 6.223], [5.431, 6.092, 11.024], [8.382, 10.071, 12.449], [8.812, 8.847, 13.444], [8.351, 3.821, 10.173], [7.96, 3.932, 8.609], [3.571, 0.845, 5.465], [2.392, 4.998, 7.727], [2.39, 2.513, 12.825], [5.813, 6.997, 9.74], [8.297, 6.175, 11.816], [2.43, 1.911, 5.982], [3.914, 1.88, 12.958], [4.38, 3.254, 10.387], [3.187, 0.649, 10.017], [4.439, 0.126, 7.826], [1.85, 3.49, 11.65], [9.932, 1.533, 7.482], [9.251, 3.551, 11.49], [9.056, 0.727, 11.506], [4.287, 6.651, 12.037], [4.771, 2.489, 9.004], [0.686, 9.37, 11.526], [4.939, 4.735, 10.322], [3.667, 1.329, 8.628], [2.824, 6.608, 10.02], [2.744, 3.464, 5.554], [8.448, 7.494, 6.78], [8.544, 7.454, 12.715], [3.763, 0.36, 12.357], [3.612, 7.319, 6.51], [2.146, 5.001, 12.111], [7.721, 10.218, 6.042], [0.664, 5.128, 5.862], [2.115, 6.365, 8.559], [6.062, 6.389, 8.249], [8.721, 2.167, 12.151], [2.249, 4.91, 6.102], [8.604, 1.15, 8.335], [9.87, 1.815, 5.878], [2.75, 3.278, 10.321], [10.464, 8.478, 10.414], [8.752, 6.529, 10.297], [9.361, 3.34, 5.54], [0.924, 1.578, 5.413], [7.606, 2.42, 8.15], [9.434, 7.773, 8.058], [8.337, 8.736, 5.74], [9.929, 7.26, 9.477], [4.711, 6.505, 7.389], [4.837, 2.642, 11.823], [7.852, 10.403, 7.654], [3.019, 8.836, 16.749], [9.651, 4.77, 6.284], [9.295, 4.494, 7.857], [0.597, 6.232, 9.112], [6.132, 10.405, 5.696], [3.072, 6.178, 5.454], [9.106, 4.888, 12.387], [4.128, 8.732, 5.924], [7.008, 7.414, 7.474], [8.808, 6.131, 5.95], [6.715, 4.896, 8.238], [2.352, 7.602, 7.52], [0.11, 8.829, 13.094], [8.712, 0.802, 5.298], [2.26, 9.437, 11.296], [2.51, 1.845, 7.609], [8.737, 0.766, 9.912], [6.743, 5.802, 11.885], [0.32, 3.308, 11.209], [8.693, 1.706, 23.628], [2.725, 6.595, 19.622], [8.798, 10.497, 19.41], [10.166, 1.388, 20.003], [0.64, 1.801, 16.337], [8.663, 3.456, 21.674], [4.077, 4.71, 15.081], [7.637, 7.964, 18.901], [1.009, 8.692, 23.702], [4.849, 8.497, 19.978], [7.008, 5.12, 19.882], [4.428, 5.339, 19.938], [4.818, 5.194, 22.158], [8.697, 8.698, 23.638], [8.66, 10.445, 21.682], [6.703, 4.104, 15.222], [5.938, 3.447, 21.862], [3.448, 1.698, 23.64], [8.666, 6.956, 21.672], [0.68, 3.799, 17.523], [0.693, 6.95, 21.873], [0.196, 3.515, 19.392], [4.998, 2.266, 20.009], [9.578, 8.345, 17.343], [3.449, 8.689, 23.628], [7.407, 6.947, 23.254], [1.951, 4.775, 19.666], [10.073, 5.202, 22.159], [5.828, 6.229, 14.471], [0.288, 9.981, 15.648], [7.402, 3.452, 23.254], [3.414, 6.927, 21.68], [9.576, 7.066, 19.166], [3.501, 3.379, 19.362], [10.073, 8.697, 22.171], [3.408, 10.451, 21.683], [3.409, 3.438, 21.674], [3.447, 5.185, 23.634], [10.074, 1.699, 22.166], [1.006, 1.7, 23.696], [1.004, 5.2, 23.692], [7.405, 10.449, 23.262], [8.025, 4.364, 16.957], [10.018, 5.3, 20.091], [0.686, 3.449, 21.876], [2.158, 10.445, 23.272], [6.258, 8.695, 23.686], [0.687, 10.447, 21.888], [6.056, 6.635, 19.166], [0.984, 8.274, 16.695], [6.252, 5.198, 23.683], [8.764, 3.369, 18.647], [8.694, 5.206, 23.625], [7.808, 7.57, 16.601], [4.939, 3.184, 15.98], [6.38, 3.208, 17.622], [4.047, 6.954, 17.988], [2.157, 6.941, 23.265], [1.713, 0.151, 19.809], [1.105, 7.076, 18.359], [4.817, 1.699, 22.164], [2.48, 8.671, 19.906], [6.255, 1.704, 23.687], [10.079, 8.924, 20.061], [8.997, 6.011, 17.576], [4.825, 8.693, 22.162], [6.905, 3.081, 19.614], [5.932, 10.448, 21.878], [3.864, 7.015, 15.46], [2.157, 3.445, 23.263], [5.939, 6.944, 21.863], [0.967, 7.407, 14.87], [3.759, 9.248, 19.586], [1.764, 7.361, 12.553], [5.623, 8.438, 16.679], [0.069, 0.454, 16.787], [4.212, 7.888, 16.712], [3.666, 3.181, 17.435], [0.064, 3.091, 16.554], [9.463, 3.435, 15.899], [0.996, 7.76, 13.604], [4.492, 1.936, 14.447], [4.584, 5.932, 14.964], [6.862, 5.425, 14.872], [9.186, 0.589, 17.422], [3.106, 0.015, 11.217], [6.501, 6.034, 17.334], [8.042, 5.993, 15.239], [7.339, 1.128, 19.713], [8.299, 8.802, 14.927], [0.148, 0.384, 11.555], [0.973, 10.295, 17.918], [3.605, 10.47, 19.066], [1.952, 2.124, 19.648]]}, "structure_after_r2SCAN": {"cell_angstrom": [10.5, 10.5, 29.0], "elements": "Si Si Si O Si O Si O O O O Si Si Si Si O O Si O Si Si O O Si O Si O O Si O O Si O Si O Si Si O Si Si Si O O O O O O O O Si O O O O Si O O O O O O O O O O O O O O O O O O Hf Hf O O O O O O O O O Hf O O O O O O O O Hf O O O Hf O Hf O O Hf O Hf Hf Hf O O O Hf O O Hf Hf O O Hf O O Hf Hf O O O Hf Hf O O Hf Hf O Hf O O O O Hf Hf O O Hf O O B O O P P O B O B O B B O B O O O O O O O O", "tags": "1011110001110111010111011010011010000100011100000101010010010000010101112111121121112221222121112212112211222222221122221121211112112121121212211111111111111111111111", "positions_angstrom": [[2.751, 6.43, 11.627], [4.583, 10.281, 6.223], [5.44, 6.116, 10.994], [8.392, 10.147, 12.309], [8.83, 8.945, 13.296], [8.365, 3.852, 10.169], [7.96, 3.932, 8.609], [3.571, 0.845, 5.465], [2.392, 4.998, 7.727], [2.436, 2.509, 12.772], [5.828, 7.036, 9.725], [8.297, 6.227, 11.772], [2.43, 1.911, 5.982], [3.98, 1.927, 12.904], [4.374, 3.304, 10.343], [3.162, 0.662, 10.004], [4.439, 0.126, 7.826], [1.878, 3.511, 11.63], [9.932, 1.533, 7.482], [9.281, 3.626, 11.485], [9.11, 0.822, 11.467], [4.309, 6.691, 12.011], [4.771, 2.489, 9.004], [0.713, 9.441, 11.449], [4.914, 4.791, 10.256], [3.667, 1.329, 8.628], [2.834, 6.626, 10.005], [2.744, 3.464, 5.554], [8.448, 7.494, 6.78], [8.456, 7.56, 12.609], [3.856, 0.399, 12.32], [3.612, 7.319, 6.51], [2.205, 5.009, 12.106], [7.721, 10.218, 6.042], [0.664, 5.128, 5.862], [2.115, 6.365, 8.559], [6.062, 6.389, 8.249], [8.766, 2.239, 12.15], [2.249, 4.91, 6.102], [8.604, 1.15, 8.335], [9.87, 1.815, 5.878], [2.747, 3.314, 10.279], [10.52, 8.547, 10.32], [8.77, 6.569, 10.265], [9.361, 3.34, 5.54], [0.924, 1.578, 5.413], [7.606, 2.42, 8.15], [9.434, 7.773, 8.058], [8.337, 8.736, 5.74], [9.957, 7.286, 9.464], [4.711, 6.505, 7.389], [4.868, 2.705, 11.759], [7.852, 10.403, 7.654], [3.126, 9.064, 16.418], [9.651, 4.77, 6.284], [9.295, 4.494, 7.857], [0.602, 6.23, 9.115], [6.132, 10.405, 5.696], [3.072, 6.178, 5.454], [9.148, 4.979, 12.359], [4.128, 8.732, 5.924], [7.008, 7.414, 7.474], [8.808, 6.131, 5.95], [6.715, 4.896, 8.238], [2.352, 7.602, 7.52], [0.095, 8.854, 12.965], [8.712, 0.802, 5.298], [2.295, 9.474, 11.335], [2.51, 1.845, 7.609], [8.768, 0.82, 9.894], [6.767, 5.765, 11.808], [0.343, 3.369, 11.194], [8.964, 2.01, 23.269], [2.898, 6.9, 19.319], [9.1, 10.778, 18.957], [10.455, 1.669, 19.627], [0.897, 2.095, 15.822], [8.934, 3.761, 21.315], [4.35, 4.944, 14.694], [7.767, 8.211, 18.637], [1.28, 8.996, 23.343], [5.075, 8.793, 19.614], [7.244, 5.41, 19.546], [4.641, 5.638, 19.628], [5.089, 5.498, 21.799], [8.968, 9.002, 23.279], [8.932, 10.749, 21.323], [6.943, 4.407, 14.901], [6.209, 3.751, 21.503], [3.719, 2.002, 23.281], [8.937, 7.26, 21.314], [0.969, 4.006, 17.168], [0.964, 7.254, 21.514], [0.468, 3.802, 19.036], [5.281, 2.569, 19.646], [9.678, 8.794, 17.203], [3.72, 8.993, 23.269], [7.678, 7.251, 22.896], [2.178, 5.065, 19.316], [10.344, 5.506, 21.8], [6.052, 6.577, 14.263], [0.48, 10.229, 15.304], [7.673, 3.756, 22.895], [3.685, 7.232, 21.321], [9.693, 7.347, 18.963], [3.769, 3.698, 19.047], [10.344, 9.001, 21.812], [3.679, 10.755, 21.324], [3.68, 3.742, 21.316], [3.718, 5.489, 23.275], [10.345, 2.004, 21.808], [1.278, 2.004, 23.338], [1.275, 5.504, 23.333], [7.676, 10.753, 22.903], [8.306, 4.676, 16.616], [10.259, 5.572, 19.755], [0.957, 3.754, 21.517], [2.429, 10.749, 22.913], [6.529, 8.999, 23.327], [0.958, 10.751, 21.529], [6.206, 6.886, 18.852], [1.079, 8.562, 16.515], [6.523, 5.502, 23.325], [9.047, 3.695, 18.295], [8.965, 5.51, 23.266], [7.948, 7.868, 16.412], [5.211, 3.455, 15.688], [6.678, 3.482, 17.281], [4.169, 7.193, 17.667], [2.428, 7.246, 22.906], [1.956, 0.47, 19.457], [1.232, 7.376, 18.135], [5.088, 2.003, 21.805], [2.709, 8.992, 19.544], [6.526, 2.009, 23.328], [10.321, 9.226, 19.732], [9.218, 6.369, 17.284], [5.096, 8.997, 21.803], [7.195, 3.356, 19.265], [6.204, 10.752, 21.519], [4.001, 7.236, 15.146], [2.428, 3.75, 22.904], [6.21, 7.248, 21.504], [0.951, 7.522, 14.794], [3.994, 9.553, 19.214], [1.754, 7.367, 12.496], [5.727, 8.689, 16.401], [0.314, 0.79, 16.367], [4.324, 8.123, 16.394], [3.948, 3.613, 17.12], [0.345, 3.383, 16.149], [9.748, 3.794, 15.52], [0.989, 7.809, 13.518], [4.633, 2.056, 14.349], [4.793, 6.198, 14.653], [7.078, 5.746, 14.625], [9.446, 1.018, 17.003], [3.146, 0.047, 11.218], [6.68, 6.287, 17.034], [8.263, 6.294, 15.004], [7.665, 1.414, 19.329], [8.381, 9.058, 14.784], [0.198, 0.46, 11.498], [1.182, 10.657, 17.552], [3.852, 10.765, 18.674], [2.251, 2.419, 19.309]]}, "run_times": ["melt and quench of 2 cells with the learned potential PET-MAD, 64 runs (166 atoms): 1,981 to 5,864 s each on 4 vCPUs (AMD EPYC, Intel Xeon).", "r²SCAN relaxation, 127 runs (166 atoms): 99 to 917 s each on 16 vCPUs (AMD EPYC, Intel Xeon).", "HSE06 single point, 4 runs (166 atoms): 399 to 1,049 s each on 16 vCPUs (AMD EPYC, Intel Xeon)."]}